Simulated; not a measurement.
{"formula": "W6Mo", "space_group": "R-3", "property": "orbital make-up of the electronic states", "method": {"name": "r²SCAN, with Löwdin's projections of the states", "program": "our DFT code", "known_error": "In our tests on 61 crystals, our DFT code and VASP agreed within 0.05 eV on a centre and 1 point on a share nine times in ten, but another choice of orbitals often changes a share by 10 to 60% of itself, and typically moves a centre by 0.1 eV, or by 0.3 for an early metal's d and 0.7 for a metal's p."}, "notes": ["Our DFT code projects the states on free atoms' orbitals, made orthogonal by Löwdin's method, and our own script averages over energy, so counts and shares are approximate.", "A shell's centre is the mean energy of the middle 80% of its filled states, over all its element's atoms, and its marks are the means around their 10% and 90% points. Its count includes its share of the bonds, so a formally empty shell has one too.", "Energies are from the Fermi level, and states are counted down to −17 eV. A shell may have gaps between its marks, so its centre is a mean and needn't be a level. Weight in a distant band can pull a mark far out, and the centre too.", "Densities of states are of both spins, and are converged to about 5%, except beside narrow peaks and in dips. Those at the Fermi level are averaged over about 0.1 eV, so beside a steep edge they take in its tail.", "The rest of the states lies in shells that aren't named, such as most elements' outer s, or in no orbital, as between the atoms. Most metals' empty p shells aren't projected on, so their neighbours' counts and shares take in part of that weight.", "These states are calculated without spin–orbit coupling, which would split W 5d."], "values": {"filled_shells": {"W 5d": {"electrons_per_atom": 4.9, "centre_eV": -3.24, "lower_mark_eV": -5.5, "upper_mark_eV": -1.3}, "Mo 4d": {"electrons_per_atom": 5.2, "centre_eV": -3.13, "lower_mark_eV": -5.3, "upper_mark_eV": -1.3}}, "states_at_the_fermi_level_per_eV_per_atom": 0.4, "mean_states_per_eV_per_atom_in_ranges_from_the_fermi_level": {"−1.5 to 0 eV": 0.45, "−0.3 to 0 eV": 0.38, "0 to 0.3 eV": 0.5, "0 to 1.5 eV": 0.7}, "shares_at_the_fermi_level_percent": {"W 5d": 70, "Mo 4d": 15, "the rest": 15}, "states_at_the_fermi_level_per_eV_per_atom_of_its_element": {"W 5d": 0.33, "Mo 4d": 0.42}}, "structure": {"cell": {"a": 11.846, "c": 2.743}, "sites": [["W", "18f", 0.0476, 0.2381, 0.6677], ["Mo", "3a", 0, 0, 0]], "relaxed_in": "r²SCAN", "starting_structure": "a calculated one from the Alexandria database"}, "ground_state": {"method": "r²SCAN", "program": "our DFT code", "energy_above_hull_meV_per_atom": 4, "magnetic_order": "none"}, "notes_on_the_results": {"notes": ["Within 1.5 eV of the Fermi level the density of states, per eV and atom and averaged over about 0.1 eV, is highest (0.95) at the lower end of that range. Within 1.5 eV of the Fermi level it is lowest (0.35) at −0.50 eV."]}, "run_times": {"this_property": ["Our DFT code, r²SCAN single point with density of states (7 atoms, 13×13×13 k-mesh, 25×25×25 k-mesh for the density of states): 52 s on 16 vCPUs (AMD EPYC)."]}}